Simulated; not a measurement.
{"formula": "CaScZrIr2", "space_group": "I-4m2", "property": "electric field gradients and quadrupole couplings", "method": {"name": "r²SCAN", "program": "dft", "known_error": "These runs use's own PAW data, which differ from the ground state's."}, "notes": ["The gradients are for atoms at rest. Vzz is the tensor's principal value of largest size. A coupling is the size of eQVzz/h, for the isotope's tabulated quadrupole moment Q (Stone, IAEA, INDC(NDS)-0833, 2021).", "Spin–orbit coupling is left out, which can move the gradients at and beside Ir. In our tests it moved some heavy elements' by next to nothing, and Bi's in Bi₂Se₃ by over half."], "caution": "Some of these results are doubtful; see the notes after them.", "values": {"sites": {"Ca": {"Vzz_1e21_V_per_m2": 1.11, "asymmetry": 0.0, "isotope": "43Ca", "quadrupole_coupling_size_MHz": 1.1, "highest_NQR_line_MHz": 0.235}, "Sc": {"Vzz_1e21_V_per_m2": 2.24, "asymmetry": 0.0, "isotope": "45Sc", "quadrupole_coupling_size_MHz": 11.9, "highest_NQR_line_MHz": 2.55}, "Zr": {"Vzz_1e21_V_per_m2": 5.02, "asymmetry": 0.0, "isotope": "91Zr", "quadrupole_coupling_size_MHz": 21.3, "highest_NQR_line_MHz": 6.4}, "Ir": {"Vzz_1e21_V_per_m2": -25.1, "asymmetry": 0.06, "Vzz_axis": "along c (towards a neighbouring Ir)", "isotope": "191Ir", "quadrupole_coupling_size_MHz": 496, "highest_NQR_line_MHz": 248}}}, "structure": {"cell": {"a": 4.403, "c": 11.332}, "sites": [["Ca", "2a", 0, 0, 0], ["Sc", "2c", 0, 0.5, 0.25], ["Zr", "2d", 0, 0.5, 0.75], ["Ir", "4e", 0, 0, 0.3869]], "relaxed_in": "r²SCAN", "starting_structure": "a calculated one from the Alexandria database"}, "ground_state": {"method": "r²SCAN", "program": "dft", "energy_above_hull_meV_per_atom": 56, "magnetic_order": "none"}, "notes_on_the_results": {"notes": ["By Löwdin's projections in the DFT code, Ir's d orbitals hold 8.15 electrons, and dxy + dx²−y² − (dxz + dyz)/2 − dz² is +0.11, with z along the axis of Vzz. These counts move charge from anions to cations, so they compare only between sites with like neighbours, and to about 0.03 electron. A positive imbalance makes Vzz more positive, but uneven p orbitals, which aren't counted, often outweigh it.", "The gradient at Ir is less sure than the known error says.", "At Ca, Sc and Zr, a coarser mesh of k-points may change the gradient by up to a quarter, or by 0.04 × 10²¹ V/m² where it is small."]}, "run_times": {"this_property": ["r²SCAN single point with electric field gradients (5 atoms, 4,000 k-points): 2.2 min on 4 vCPUs (Intel Xeon).", "r²SCAN single point with electric field gradients on a coarser k-mesh as a check (5 atoms, 1,600 k-points): 20 s on 4 vCPUs (Intel Xeon).", "r²SCAN single point (5 atoms, 864 k-points): 23 s on 4 vCPUs (AMD EPYC).", "Together these used 12 vCPU-minutes."]}}